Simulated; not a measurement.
{"formula": "LiNbCl6", "space_group": "R-3", "property": "point defect", "of": {"defect": "Dy on Li's site"}, "method": {"name": "HSE06 supercell at one k-point, with the atoms held where r²SCAN+rVV10 left them after a search in PBEsol, and corrected for its size, with the 4f electrons of Dy held in the core, as many as Dy³⁺ has", "program": "VASP 6.6.1, with our DFT code for the band gap and the permittivities, and pydefect 0.10.1 for the correction", "known_error": "This sort of defect wasn't checked systematically, but donors' levels deeper than 0.1 eV were 0.3 eV from measured ones on average, and anion vacancies' 0.5 eV; any level at which the 4f shell of Dy gains or loses an electron is missing, and so is any charge that needs one."}, "notes": ["Charges from +2 to 0 were calculated, in a supercell of 48 atoms whose images lie 10.9 Å apart. There, at one mean-value k-point, away from Γ, VASP relaxed nine defect structures with PBEsol, and then, with r²SCAN+rVV10, the best at each charge that the defect held. A relaxation stops, often at its first step in the second functional, once it is predicted to gain under 4 meV more in the first or 8 meV in the second, and that gain is counted. One that runs out of steps may have up to 50 meV left. The size correction (after Kumagai and Oba) uses a static permittivity of 13.7 to 18.7 by axis.", "The 4f electrons of Dy are held in the core, so any band edge, level or trapping that they would bring is left out.", "Only the nearest neighbours are listed, so longer bonds may be left out.", "The remaining notes are on the crystal's structure and ground state.", "The gap of a halide in r²SCAN+rVV10 is typically 25 to 35% too narrow, by our tests."], "caution": "Some of these results are doubtful; see the notes after them.", "structure": {"cell": {"a": 6.137, "c": 16.871}, "sites": [["Li", "3a", 0, 0, 0], ["Nb", "3b", 0, 0, 0.5], ["Cl", "18f", 0, 0.3153, 0.5805]], "relaxed_in": "r²SCAN+rVV10", "starting_structure": "a calculated one from the Alexandria database"}, "values": {"host_band_gap_eV": 3.13, "stable_charges": [2, 1, 0], "further_charges_may_be_stable": true, "transition_levels": [{"charges": "+2/+1", "above_valence_band_eV": null, "below_conduction_band_eV": null}, {"charges": "+1/0", "above_valence_band_eV": null, "below_conduction_band_eV": null}]}, "ground_state": {"method": "r²SCAN+rVV10", "program": "our DFT code", "energy_above_hull_meV_per_atom": 21, "magnetic_order": "none"}, "notes_on_the_results": {"notes": ["The perfect crystal gains by a distortion that a defect or a carrier set off in another calculation, so it is probably unstable at 0 K, and these numbers are for the undistorted form.", "VASP then ran HSE06 on two of the defect's structures and on the perfect cell, with the atoms held. Those are the states that were stable in r²SCAN or might become so, and the hybrid hasn't tested any other charge. The valence-band top is the perfect cell's highest level, moved by r²SCAN's step from its k-point to the true top, and the gap of 3.1 eV is HSE06's by our DFT code.", "A carrier is widely spread in the hybrid. In so small a cell its exchange with itself and the size correction then make its level too deep, so that isn't settled.", "As the Fermi level rises through the gap, the defect's charge goes from +2 to +1, then 0. (+2/+1) isn't settled, and came out 2.69 eV above the valence-band top and 0.44 eV below the conduction-band bottom. (+1/0) isn't settled: at a charge of 0, a further electron may well be held like the one before it, but this method can't show by how much. It isn't known whether the defect can turn negative.", "Counting from the valence-band top, the study from r²SCAN+rVV10's energies, in the same gap, has (+2/+1) at 2.46 eV; (+1/0) not settled. That study's energy at a charge of +1 isn't plain r²SCAN's, whose self-interaction tends to spread a carrier. The trapped electron's energy is taken from its orbital, as calculated in the same structure without that carrier.", "At a charge of +2, it has 6 Cl at 2.63 Å, where Li had 6 Cl at 2.56 Å. At a charge of +1, with one unpaired electron and 90% of the atoms' spin on one Nb, it has 6 Cl at 2.58 to 2.68 Å, where Li had 6 Cl at 2.56 Å.", "At a charge of +1 a carrier has a wide orbital, which in so small a cell gains up to 0.12 eV too much by exchange with itself, so it may be bound that much less. With self-interaction taken out, the study in r²SCAN traps an electron 0.67 eV from the conduction-band bottom, at a charge of +1. Methods can differ by half an eV or more on such a carrier, even on one structure.", "HSE06 often makes so wide a gap too narrow, by a few tenths of an eV or, in the widest, by over 2 eV, so levels may lie further from one edge or both than is given, and one just inside the true gap may be missed."]}, "run_times": {"this_property": ["Our DFT code, r²SCAN single point, 2 runs (8 atoms): 3 s (4×4×4 k-mesh) and 5 s (6×6×6 k-mesh) on 4 vCPUs (Intel Xeon).", "Our DFT code, r²SCAN single point with band energies, 4 runs (8 atoms): from 4 s (4×4×4 k-mesh, bands at 26 k-points) to 5 s (4×4×4 k-mesh, bands at 30 k-points) on 4 vCPUs (Intel Xeon), summing to 18 s.", "Our DFT code, HSE06 single point with band energies (8 atoms, 4×4×4 k-mesh, bands at 3 k-points): 22 s on 16 vCPUs (AMD EPYC).", "Our DFT code, r²SCAN DFPT Γ-point phonons, permittivity and Born charges with their ground state (8 atoms, 98 k-points, further k-points of its own for the field's response): 18 s on 16 vCPUs (AMD EPYC).", "pydefect, finite-size charge corrections, 11 runs: 2 to 4 s each on 4 vCPUs (AMD EPYC), summing to 24 s.", "Its runs, timed or not, include those on the perfect crystal, and the semilocal search for the defect's structures."]}}